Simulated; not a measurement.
{"material": "amorphous Sr₀.₇Y₀.₃O₁.₁₅ on GaN", "family": "amorphous insulators on GaN and silicon carbide", "design": {"channel": "GaN", "host": "Sr", "guest": "Y", "share": 0.3, "nitrogen": 0}, "what": "band alignment of amorphous Sr₀.₇Y₀.₃O₁.₁₅ on GaN(0001)", "method": "The line-up is the mean of 7 stacks in r²SCAN, and the insulator's edges are the median of 5 vibrating cells in dielectric-dependent PBE0. All were quenched with the learned potential PET-MAD. The channel's edges are HSE06's, with spin–orbit coupling. The code is our DFT code, but for the channel's lattice and spin–orbit shift and the permittivity, which are VASP's. The interfaces are abrupt, with no interlayer. A stack has a gap if r²SCAN gives it over 0.3 eV at its one k-point. The others are averaged in, and the barriers are unsound if they are the majority. VASP is version 6.6.1, in our patched build r9 for the channel, and our patched build r10 for the permittivity. Stacks and cells of the glass are tested by their structures, with limits of our own, and those that fail are left out of the means. A stack fails if no chain of bonds leads through its insulator, if it holds a molecule of N₂, or if it partly crystallised. A cell of the glass fails for either of the last two reasons, and also counts as partly crystallised if neighbouring cations' bond-order vectors q₆ overlap by over 0.5 on average. One with a bond between two anions is also run in r²SCAN on 2×2×2 k-points, and fails unless it has a gap of at least 0.5 eV there. Any that fail several tests are counted under only one. The method's own check against measurements was made without these tests. In 1 of the 5 cells of the glass that count, the relaxation stopped with a force of over 0.1 eV/Å left. The largest is 0.16 eV/Å. PET-MAD gives forces in two ways, as the gradient of its energy and by a quicker direct prediction, which needn't agree with it. The glass alone was quenched with the gradient. The stacks, and the glasses in the method's own check against measurements, were quenched with the direct forces. On average, the middles of the stacks' films are 83% as dense as the glass. The optical permittivity is from r²SCAN in VASP.", "check_against_measurements": {"summary": "Barriers for holes were compared with 18 photoemission values from three groups, mostly of simple oxides on GaN. A change of insulator within one group's values was 0.63 eV off, against 1.03 eV for predicting no change, but among the metal oxides alone it was hardly better than predicting no change. Barriers for electrons failed the same check (1.6 eV off, no better than no change), and oxynitrides, the interface's own dipole and the other properties are unchecked.", "properties": {"barrier for holes": {"bar": "missed, with an error in a change of 0.63 eV, where 0.5 was allowed and predicting no change gives 1.03", "least_change_taken_as_resolved": "0.65 eV"}}, "failed": {"barrier for electrons": "an error in a change of 1.63 eV, against a bar of 0.50 and 1.60 for predicting no change"}}, "known_limit": "Against 12 measured cases on GaN and SiC, ten of this method's conduction edges were within about 0.8 eV, as often high as low. MgO's was about 3 eV too low, and that of an oxide of Al and Ti 1.5 eV too high. So a change in the barrier for electrons between insulators was no better than predicting none.", "caveats": ["By our own rule, a cell is partly crystallised if its cations' strongest Bragg peak is over half a perfect crystal's. Glassy ones have 0.15 to 0.4 of it, and some lie between.", "The hybrid's gaps of these glasses can miss those of real films by about 2 eV either way. Silica's is 9.9 eV against a measured 8.9 (Afanas'ev and Stesmans, 2000), and MgO's barriers on GaN are 2.3 eV for holes and 0.1 for electrons, against a measured 1.2 and 2.8 (Supardan and colleagues, 2019)."], "percent_of_stacks_with_a_gap": null, "channel_gap_ev": 3.154, "values": {"electron_barrier_ev": null, "hole_barrier_ev": null, "insulator_gap_ev": 4.686, "density_g_cm3": 4.418, "optical_permittivity": 3.392}, "standard_errors_of_sampling": {"electron_barrier_ev": null, "hole_barrier_ev": null, "insulator_gap_ev": 0.191, "density_g_cm3": 0.049, "optical_permittivity": 0.026}, "tests_of_the_structures": {"stacks": {"calculated": 10, "passed": 7, "partly_crystallised": 3}, "cells_of_the_glass": {"calculated": 6, "passed": 5, "partly_crystallised": 1}}, "definitions": "The barrier for holes is the channel's valence edge less the insulator's, and that for electrons is the insulator's conduction edge less the channel's. By our own rule, the glass's valence edge passes over one filled level for every 20 anions, which in oxides usually puts it 0.2 to 0.7 eV under the highest, and with nitrogen can put it further. Its conduction edge passes over up to as many empty levels that are spread over fewer than ten atoms.", "notes_on_the_results": {"why_null": "Values of percent_of_stacks_with_a_gap, electron_barrier_ev and hole_barrier_ev that aren't known to be sound are left out."}, "run_times": ["r²SCAN and HSE06 on the channel's crystal in our DFT code (4 atoms): 11 s on 16 vCPUs (Intel Xeon).", "melt and quench of the insulator on the channel with PET-MAD, 10 runs (278 atoms): 696 to 3,234 s each on 16 vCPUs (AMD EPYC, Intel Xeon).", "r²SCAN relaxation of the stack in our DFT code, 10 runs (368 atoms): 458 to 1,152 s each on 16 vCPUs (Intel Xeon).", "melt, quench and vibrations of the glass with PET-MAD, on its energy's gradient, 6 runs (101 atoms): 2,826 to 2,893 s each on 4 vCPUs (AMD EPYC).", "r²SCAN relaxation of the glass in our DFT code, 6 runs (101 atoms): 146 to 767 s each on 16 vCPUs (AMD EPYC, Intel Xeon).", "levels of the glass in our DFT code, once with HSE06 and twice with dielectric-dependent PBE0, 6 runs (101 atoms): 266 to 1,046 s each on 16 vCPUs (AMD EPYC, Intel Xeon)."]}